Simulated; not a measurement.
{"formula": "Sr8Cu3In4N5", "space_group": "Immm", "property": "vacancy", "of": {"defect": "N vacancy", "site": ["N", "8l", 0, 0.1506, 0.1944], "charge": 0}, "method": {"name": "r²SCAN supercell, relaxed in a fixed cell", "program": "dft", "known_error": "In 25 pure metals the vacancy's energy was 0.3 eV from the measured one on average and up to 1.1 eV off; no alloy or metallic compound was checked, and of magnetic compounds only two oxides, whose O vacancies were 0.3 and 0.9 eV too high."}, "notes": ["It is in a supercell of 60 atoms that repeats every 11.5 Å.", "In the compound the chemical potential of N is at most its element's, and wherever it is lower, the vacancy costs less by as much.", "An element's sites are numbered in the order in which the structure lists them."], "structure": {"cell": {"a": 3.819, "b": 12.393, "c": 18.948}, "sites": [["Sr", "8l", 0, 0.3482, 0.4019], ["Sr", "8l", 0, 0.352, 0.2109], ["Cu", "2a", 0, 0, 0], ["Cu", "4i", 0, 0, 0.1924], ["In", "4g", 0, 0.35, 0], ["In", "4i", 0, 0, 0.4177], ["N", "2b", 0, 0.5, 0.5], ["N", "8l", 0, 0.1506, 0.1944]], "relaxed_in": "r²SCAN", "starting_structure": "a measured one from the Crystallography Open Database"}, "values": {"formation_energy_with_its_atom_put_in_its_element_eV": 2.39, "the_same_with_no_atom_moved_eV": 2.73, "element_as": "N₂ molecules", "change_of_net_moment_muB": 0.0}, "ground_state": {"method": "r²SCAN", "program": "dft", "energy_above_hull_meV_per_atom": 0, "magnetic_order": "none"}, "notes_on_the_results": {"notes": ["Of the sites that DFT relaxed, the cheapest is N2.", "Relaxing moves the nearest atom, Cu, by 0.07 Å inwards.", "The vacancy is set against the supercell relaxed without it, which lies 0.02 eV above the undistorted crystal. A learned potential (PET-OMat) gave DFT its first guesses, and found no other low minimum by pushing the atoms around this vacancy. Also relaxed: N1, 0.06 eV higher (its largest move is In's 0.12 Å)."]}, "run_times": {"this_property": ["The learned potential PET-OMat, relaxations of a supercell with a vacancy (59 atoms, 2 defect positions): 79 s on 16 vCPUs (AMD EPYC).", "r²SCAN relaxation in a fixed cell, 3 runs (16 k-points, 5 steps): from 18 s to 54 s (both of those: 59 atoms) on 16 vCPUs, summing to 1.9 min.", "r²SCAN single point, 10 runs: from 25 s (59 atoms, 16 k-points) to 3.6 min (59 atoms, 5×5×5 k-mesh) on 16 vCPUs, summing to 14 min.", "r²SCAN single point (20 atoms, 48 k-points): 19 s on 4 vCPUs (AMD EPYC).", "Together these used 4.5 vCPU-hours.", "Its runs, timed or not, include those on the perfect crystal, but not any shared ones behind its element's energy."]}}